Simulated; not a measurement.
{"formula": "TiN", "space_group": "Fm-3m", "property": "dilute substitutional solute", "of": {"solute": "F", "on_the_site_of": "N"}, "method": {"name": "r²SCAN supercell, relaxed in a fixed cell and corrected for its strain", "program": "dft", "known_error": "In pure non-magnetic metals, plain r²SCAN missed 22 measured heats of solution by 0.13 eV on average and up to 0.5, 32 changes of volume by 0.6 Å³ and up to 3.8, with transition metals' the worst, and 18 bindings with a vacancy by 0.07 eV and up to 0.2, and all three heats at saturation were 0.3 to 0.7 eV too high; no compound was checked."}, "notes": ["One atom of F took the place of one of N in a supercell of 72 atoms that repeats every 9.5 Å, and the atoms were relaxed in the fixed cell.", "No site between the atoms was calculated. Each relaxation kept its starting symmetry, so a lower form with less would have been missed. Zero-point motion and the entropy of vibrations are left out."], "structure": {"cell": {"a": 4.232}, "sites": [["Ti", "4a", 0, 0, 0], ["N", "4b", 0.5, 0.5, 0.5]], "relaxed_in": "r²SCAN", "starting_structure": "a measured one from the Crystallography Open Database"}, "values": {"replaces": "N", "heat_of_solution_from_its_element_eV": -3.4, "chemical_potential_of_the_replaced_atom_for_that_heat_from_its_element_eV": -2.92, "heat_of_solution_at_saturation_eV": 1.14, "change_of_volume_Å3_per_solute_atom": 4.7, "strongest_binding_with_a_neighbouring_vacancy_that_is_not_rare_at_that_chemical_potential_eV": -0.22, "that_vacancy_is_of": "N"}, "ground_state": {"method": "r²SCAN", "program": "dft", "energy_above_hull_meV_per_atom": 0, "magnetic_order": "none"}, "notes_on_the_results": {"notes": ["Its heat of solution on N is −3.40 eV, counted from F₂ molecules, so dissolving it gives off heat. That is for the growth of the host that favours the solute most, with a chemical potential, counted from the element at 0 K, of −2.92 eV for N, in equilibrium with solid Ti₆N₅ from Alexandria. At saturation the heat on N is 1.14 eV, with chemical potentials, counted from the elements at 0 K, of −4.55 eV for F and −2.92 eV for N, in equilibrium with solid Ti₆N₅ from Alexandria and solid TiF₃ from the Materials Project. That heat depends on how stable solid Ti₆N₅ really is, for which only a predicted structure was used. The higher that is, the less dissolves there. The other elements' sites weren't calculated, and may be cheaper.", "Relaxing moves the nearest atoms: 6 Ti by 0.19 Å outwards on average. By the cell's stress and the host's bulk modulus, each atom of F would swell the crystal by 4.7 Å³, or 49% of a mean atom's volume. For the fixed cell's strain, 0.02 eV has been taken off its energy there. No moment was put on the solute.", "Its binding energy with a vacancy of N at 2.99 Å is −0.22 eV, so they repel. There the F, which is on N, moves 0.03 Å away from the empty site. With other neighbours it is 1.00 eV for Ti at 2.12 Å. Each is counted from the solute and the vacancy in cells of their own, with every cell corrected for its strain. A lone vacancy takes 0.13 eV on N and 2.06 eV on Ti, in the growth for which the heat of solution is given. A kind that takes over 0.3 eV more than the cheapest is rare, and its binding doesn't count."]}, "run_times": {"this_property": ["Choice of a supercell: 6 s on 16 vCPUs (Intel Xeon).", "r²SCAN single point, 3 runs (2 atoms, 7,776 k-points): 40 to 46 s each on 4 vCPUs (Intel Xeon), summing to 2.1 min.", "r²SCAN single point, 10 runs: from 24 s (71 atoms, 3×3×3 k-mesh, spin-polarised) to 6.3 min (71 atoms, 6×6×6 k-mesh) on 16 vCPUs (AMD EPYC), summing to 19 min.", "r²SCAN relaxation in a fixed cell, 10 runs (3×3×3 k-mesh): from 15 s (72 atoms, 5 steps) to 96 s (71 atoms, 6 steps) on 16 vCPUs (AMD EPYC), summing to 7.6 min.", "Together these used 7.3 vCPU-hours.", "Its runs, timed or not, include those on the perfect crystal, but not any shared ones behind its elements' energies and its competing phases."]}}